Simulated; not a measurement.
{"step": "H in the O vacancy + H on a nearby anion → the vacancy + H₂, in a cell of charge +2", "site": "a vacancy of O", "place": "0.2 Å into the amorphous Al₂O₃ from interface 1, the upper (001) face of Si under Al₂O₃", "stack": "Al₂O₃ on Si(001)", "series": ["the reactions of one O vacancy (at O107, a vacancy of O) in a stack of Al₂O₃ on Si(001), by the reagent"], "model": "The clean cell has 255 atoms and is 10.9 × 10.9 Å in the plane. It repeats 17 Å of Si and 15 Å of amorphous Al₂O₃, with no vacuum. The cell is a periodic stack of 17 Å of Si(001), at its own r²SCAN lattice in the plane, and 15 Å of amorphous Al₂O₃, of about 3.2 g/cm³. The channel's two faces have 24 Si–O and 4 Si–H bonds, and 2 Si–Si between their own atoms. The film has just enough oxygen to close every shell. The learned potentials NEP89 and PET-MAD melted the film and cooled it over about 110 ps, with restraints that kept the faces' chosen bonds, the layers and a small dipole, and kept it from crystallising. It was chosen from several such quenches for a clean gap and a weak field in the channel, in r²SCAN. r²SCAN made and undid 12 defects in it, to let it settle, and relaxed its atoms and its period. A real interface has many local structures, and this is only one model. The disorder of so small a cell leaves a built-in field of about 0.7 V/nm in the film, in HSE06, which shifts its levels with depth.", "method": "Plane-wave PAW DFT in our DFT code, with waves that fade out about a cutoff of 510 eV and end at 561, the one k-point (¼, ¼, ¼) and 0.01 eV of Gaussian smearing. A model of springs sketched routes for this step, with its possible partners and the sides from which they meet. PET-MAD and another learned potential followed those, and proposed 7 routes. The meta-GGA r²SCAN took a single point at each one's top, and relaxed the ends of the lowest 5, with all atoms free in a fixed lattice. It ran a climbing-image nudged elastic band of five inner images on 1 of them. That path dipped under an end, so it was run again from the dip. The values in the screened hybrid HSE06 and the double range-separated hybrid HISS are single points on r²SCAN's structures. A charge's periodic images are removed by this study's own solution of Komsa and Pasquarello's model for layered dielectrics. A band edge is the bulk's in the same functional, lined up by the potential in its layer. Every functional's start, top and end were solved with a search for lower electronic states. This is one step at one site of one model, and another mechanism can be lower. The energies have no vibrations, tunnelling or temperature.", "known_errors": "Against 10 measured activation energies of H₂'s reaction with dangling bonds and of the H's loss, with zero-point terms, HSE06 was 0.35 eV off on average (16% of their size). That missed our marks, but beat predicting no change between like cases. The others' mean misses were: HISS 0.36 eV (17%), r²SCAN 0.39 eV (18%). At the Si and Ge of a channel, its barriers counted from H₂ in the gas were on average 0.33 eV too low (21%), and its energies to free an H atom 0.48 eV too high (18%). Some of the measured barriers count from H₂ dissolved in the oxide, which could move that first error by 0.1 eV (6%) either way. Those are all in Si, SiGe, SiC or SiO₂, and no other material's, passivant's or step's energy was checked. In 162 cases drawn at random, a wider search from another seed found a top over 0.1 eV lower in r²SCAN for 11, by up to 1.05 eV (65% of its barrier). In 124 cases, VASP's r²SCAN barrier on the same structures differed by 0.01 eV on average (0.9%).", "notes": ["In r²SCAN an atom over 5 Å away moves by over 0.4 Å between the ends, so the energies may include a change in the stack itself.", "The hybrids' values are single points on r²SCAN's path.", "In HSE06 and r²SCAN the top has two holes in the stack's own bands, or on atoms further from the site. Its energy then may depend on this thin cell, so no barrier or reaction energy uses it.", "In HSE06, HISS and r²SCAN the end has two holes in the stack's own bands, or on atoms further from the site. Its energy then may depend on this thin cell, so no barrier or reaction energy uses it.", "In HISS the top has a hole in the stack's own bands, or on atoms further from the site. Its energy then may depend on this thin cell, so no barrier or reaction energy uses it."], "conventions": "The reaction energy is the end's less the start's. Each is this route's own local minimum, with the reactants or the products side by side, and their lowest form can lie well under it. Atoms keep their numbers in the clean stack, but for added ones and the site's own H, which follow those, and z runs across the layers. Each near atom is given in one periodic image, so a bond may cross the cell's edge. An IAO charge is an atom's charge in our DFT code's intrinsic atomic orbitals. This thin cell's gap is wider than the bulk's, so it can hold a carrier on atoms that it would leave in a thick layer.", "bonds_in_r²SCAN": {"broken": ["Si101–H256", "Si102–H256", "O116–Al253", "Al132–O201", "Al158–O239", "Al168–O186", "O245–H257"], "formed": ["Si101–Si102", "O112–Al199", "Al132–O186", "Al137–O225", "O152–Al253", "O166–Al174", "O183–Al224", "O201–Al250", "O227–Al253", "O245–Al249", "H256–H257"]}, "paths": {"r²SCAN": {"distance_along_it_angstrom": [0.0, 2.39, 4.68, 6.44, 8.08, 9.99, 11.73], "uncorrected_energy_eV": [0.0, 0.38, 1.95, 1.19, 1.19, 1.08, 0.85], "lengths_angstrom": {"Si101–Si102": [3.17, 2.42, 2.42, 2.45, 2.46, 2.46, 2.46], "Si101–H256": [1.68, 3.33, 2.63, 2.99, 3.66, 5.05, 5.61], "Si102–H256": [1.61, 1.73, 1.82, 3.08, 3.65, 5.05, 5.72], "O112–Al199": [2.97, 2.96, 2.83, 2.73, 2.25, 2.21, 2.22], "O116–Al253": [1.91, 1.91, 2.86, 2.97, 3.14, 3.17, 3.18], "Al132–O186": [2.72, 2.7, 2.57, 2.5, 1.91, 1.89, 1.89], "Al132–O201": [1.88, 1.88, 1.9, 1.91, 2.39, 2.45, 2.46], "Al137–O225": [2.45, 2.42, 2.16, 2.1, 1.89, 1.9, 2.03], "O152–Al253": [2.89, 2.87, 1.94, 1.93, 1.92, 1.92, 1.92], "Al158–O239": [2.22, 2.26, 2.53, 2.63, 2.88, 2.88, 2.91], "O166–Al174": [2.86, 2.84, 2.8, 2.74, 2.28, 2.24, 2.24], "Al168–O186": [1.96, 1.96, 2.0, 2.05, 2.55, 2.58, 2.58], "O183–Al224": [2.33, 2.17, 2.05, 2.05, 1.97, 1.97, 1.98], "O201–Al250": [2.58, 2.59, 2.59, 2.58, 2.31, 2.28, 2.27], "Al202–H256": [3.14, 3.77, 2.6, 3.37, 3.94, 4.92, 4.95], "O227–Al253": [3.22, 3.21, 2.62, 2.53, 2.34, 2.31, 2.29], "O245–Al249": [2.39, 2.42, 2.03, 1.92, 1.89, 1.88, 1.88], "O245–H257": [0.97, 0.97, 1.22, 2.02, 2.43, 3.04, 3.69], "H256–H257": [3.49, 2.53, 0.98, 0.75, 0.74, 0.74, 0.74]}}}, "hydrogen's_vibrations_in_r²SCAN": {"moving_atoms_with_all_others_held": ["H256", "H257"], "harmonic_modes_per_cm": {"start": [554, 645, 909, 1013, 1741, 3554], "top": ["747i", 575, 883, 1235, 1381, 1682], "end": [269, 372, 392, 475, 585, 4354]}, "zero_point_energy_to_add_eV": {"barrier": {"H": -0.165, "D": -0.117}, "reverse_barrier": {"H": -0.043, "D": -0.03}, "reaction_energy": {"H": -0.122, "D": -0.086}}}, "electrons_in_HSE06": {"gap of Si, eV": 1.13, "start": {"iao_charges": {"H256": -0.17, "H257": 0.4, "Si101": 0.84, "Si102": 0.76, "Al202": 1.31, "O245": -0.75}}, "top": {"iao_charges": {"H256": -0.19, "H257": 0.26, "Si101": 0.61, "Si102": 0.58, "Al202": 1.29, "O245": -0.8}}, "end": {"iao_charges": {"H256": 0.02, "H257": 0.0, "Si101": 0.58, "Si102": 0.56, "Al202": 1.3, "O245": -0.9}}}, "ends_in_r²SCAN": {"start": [{"atom": "H256", "bonds_angstrom": {"Si102": 1.612, "Si101": 1.681}, "bond_angles_degrees": [148.6]}, {"atom": "H257", "bonds_angstrom": {"O245": 0.969}}, {"atom": "Si101", "bonds_angstrom": {"O112": 1.594, "H256": 1.681, "Si95": 2.315, "Si90": 2.336}, "bond_angles_degrees": [89.8, 95.0, 96.3, 116.6, 119.1, 123.1]}, {"atom": "Si102", "bonds_angstrom": {"H256": 1.612, "O113": 1.642, "Si93": 2.336, "Si94": 2.439}, "bond_angles_degrees": [85.2, 92.3, 102.3, 107.3, 121.9, 129.5]}, {"atom": "Al202", "bonds_angstrom": {"O112": 1.75, "O183": 1.791, "O245": 1.87, "O234": 1.9, "O113": 1.989}}, {"atom": "O245", "bonds_angstrom": {"H257": 0.969, "Al202": 1.87, "Al169": 1.871}, "bond_angles_degrees": [109.3, 111.7, 118.5]}], "end": [{"atom": "H256", "bonds_angstrom": {"H257": 0.744}}, {"atom": "H257", "bonds_angstrom": {"H256": 0.744}}, {"atom": "Si101", "bonds_angstrom": {"O112": 1.656, "Si90": 2.375, "Si95": 2.398, "Si102": 2.461}, "bond_angles_degrees": [96.3, 105.0, 106.1, 108.4, 119.1, 120.4]}, {"atom": "Si102", "bonds_angstrom": {"O113": 1.663, "Si93": 2.361, "Si94": 2.45, "Si101": 2.461}, "bond_angles_degrees": [97.3, 101.9, 104.2, 108.1, 117.7, 125.7]}, {"atom": "Al202", "bonds_angstrom": {"O245": 1.766, "O183": 1.78, "O112": 1.843, "O113": 1.939, "O234": 1.945}}, {"atom": "O245", "bonds_angstrom": {"Al202": 1.766, "Al169": 1.79, "Al249": 1.876}, "bond_angles_degrees": [99.3, 111.2, 116.6]}]}, "near_atoms_in_r²SCAN_angstrom": {"start": {"H257": [0.58, 0.09, 0.19], "H256": [-2.0, 0.86, -2.03], "O245": [0.1, -0.04, 1.02], "Al202": [-1.75, 0.26, 1.04], "H108": [2.36, -0.42, -0.4], "O113": [-1.32, 1.98, 0.14], "Si102": [-1.03, 2.03, -1.48], "Al169": [0.96, 0.89, 2.4], "Al249": [-0.2, -2.32, 1.69], "O115": [-0.26, -2.82, 0.02], "O112": [-2.9, -0.35, -0.12], "O205": [2.38, 1.39, 1.5], "Si94": [0.71, 0.93, -2.78], "O234": [-1.68, -1.33, 2.08], "Si97": [2.59, -0.09, -1.85], "Si101": [-3.07, -0.38, -1.71], "O139": [1.3, -1.89, 2.49], "O196": [-0.21, 2.13, 2.71], "Si104": [-0.81, -3.51, -1.33], "Si95": [-1.87, -2.0, -2.85], "O183": [-2.81, 1.26, 2.07], "Al127": [3.75, 0.26, 1.11], "Al161": [-1.72, 3.01, 1.97], "O164": [1.61, 0.19, 3.84], "Si86": [-0.55, -0.55, -4.17], "O216": [3.79, -1.51, 1.21], "Al214": [2.85, -2.79, 2.21], "Al175": [-2.99, -2.46, 2.57], "Si93": [-2.02, 3.64, -2.86], "Al199": [-4.25, 0.18, 2.47], "O239": [2.05, 4.08, 2.27], "O213": [1.84, -4.35, 1.84], "Si90": [-4.75, 0.79, -2.83], "Al224": [-3.1, 1.82, 4.32], "O225": [-3.45, -3.84, 1.6], "O166": [-3.73, 0.09, 4.14], "Al158": [0.4, -5.33, 2.42], "Al168": [1.84, 3.78, 4.03], "Si85": [-3.38, 2.2, -4.19], "Al132": [2.22, 0.94, 5.46], "O105": [3.69, -4.52, -1.13], "O186": [3.54, 2.81, 3.99], "Al174": [4.65, 1.45, 3.93], "Al137": [5.35, -2.63, 1.16], "O201": [1.76, -0.78, 6.05], "Al250": [4.15, -0.25, 6.86], "O227": [3.78, 4.21, 8.29], "O152": [4.8, 2.09, 9.43], "Al253": [3.73, 3.82, 11.49], "O116": [3.63, 4.01, 13.38]}, "top, those over 0.1 Å from the start": {"H257": [0.0, 0.0, 0.0], "H256": [-0.32, 0.14, -0.92], "O245": [-0.02, -0.15, 1.21], "Al202": [-1.83, 0.27, 1.19], "O113": [-1.37, 2.0, 0.28], "Si102": [-1.18, 1.67, -1.37], "Al249": [-0.24, -2.1, 1.72], "O115": [-0.32, -2.79, 0.1], "O112": [-3.01, -0.31, 0.01], "O234": [-1.83, -1.33, 2.22], "Si101": [-2.85, -0.07, -1.59], "Si95": [-1.88, -1.88, -2.76], "O183": [-2.89, 1.25, 2.23], "Al175": [-3.04, -2.55, 2.67], "Si93": [-1.94, 3.55, -2.76], "Al199": [-4.3, 0.07, 2.5], "O239": [2.12, 4.0, 2.25], "Al224": [-3.12, 1.79, 4.19], "O225": [-3.61, -3.86, 1.62], "O166": [-3.82, 0.05, 4.19], "Al158": [0.28, -5.16, 2.42], "Al137": [5.44, -2.81, 1.2], "O152": [4.68, 2.21, 9.56], "Al253": [3.88, 3.48, 10.79], "O116": [3.58, 3.92, 13.6]}, "end, those over 0.1 Å from the start": {"H257": [2.33, -2.53, -0.36], "H256": [1.7, -2.92, -0.27], "O245": [0.04, -0.11, 1.22], "Al202": [-1.64, 0.43, 1.18], "O113": [-1.27, 2.08, 0.24], "Si102": [-1.28, 1.83, -1.41], "Al249": [-0.23, -1.9, 1.71], "O115": [-0.49, -2.77, 0.17], "O112": [-3.11, -0.11, 0.2], "O205": [2.5, 1.33, 1.51], "Si94": [0.6, 0.96, -2.72], "O234": [-1.88, -1.18, 2.25], "Si97": [2.5, -0.05, -1.82], "Si101": [-2.94, 0.02, -1.45], "O196": [-0.08, 2.26, 2.68], "Si104": [-0.96, -3.42, -1.22], "Si95": [-2.02, -1.82, -2.67], "O183": [-2.69, 1.41, 2.23], "Al127": [3.85, 0.21, 1.13], "Al161": [-1.62, 3.1, 1.94], "Si86": [-0.64, -0.53, -4.08], "Al175": [-2.93, -2.59, 2.67], "Si93": [-2.06, 3.58, -2.78], "Al199": [-4.02, 0.0, 2.22], "O239": [2.33, 3.96, 2.33], "Al224": [-3.05, 1.85, 4.13], "O225": [-3.58, -3.85, 1.55], "O166": [-3.84, 0.15, 4.04], "Al158": [0.2, -4.94, 2.38], "Al168": [1.65, 3.96, 3.93], "Al132": [2.56, 1.26, 5.1], "O186": [3.71, 2.43, 4.14], "Al174": [5.06, 1.18, 3.91], "Al137": [5.55, -2.88, 1.22], "O201": [1.98, -0.93, 6.05], "Al250": [4.02, -0.28, 6.77], "O227": [3.86, 4.19, 8.38], "Al253": [3.9, 3.5, 10.56], "O116": [3.51, 3.88, 13.69]}}, "run_times": ["r²SCAN relaxation in our DFT code (255 atoms): 63 s on 16 vCPUs (AMD EPYC).", "r²SCAN single point with a search for lower states in our DFT code (255 atoms): 123 s on 16 vCPUs (AMD EPYC).", "sketches of the reaction's routes from a model of springs: 3 s on 2 vCPUs (AMD EPYC).", "searches for saddles and their ends with a learned potential, and not DFT (256 atoms): 82 s on one shared H100.", "r²SCAN single point in our DFT code, 7 runs (256 atoms): 49 to 109 s each on 16 vCPUs (Intel Xeon, Intel Xeon 6975P-C, Intel Xeon Platinum 8488C).", "r²SCAN relaxation of a reaction's end in our DFT code, 8 runs (256 atoms): 76 to 215 s each on 16 vCPUs (AMD EPYC, Intel Xeon, Intel Xeon 6975P-C).", "search of the reaction's routes with the learned potential PET-MAD (256 atoms): 909 s on 16 vCPUs (Intel Xeon).", "r²SCAN relaxation of a reaction's end in our DFT code, 6 runs (256 atoms): 12 to 15 s each on one H100.", "r²SCAN elastic band in our DFT code, 2 runs (256 atoms): 54 to 123 s each on one H100.", "r²SCAN single point with a search for lower states in our DFT code, 3 runs (256 atoms): 12 to 15 s each on one H100.", "HSE06 single point with a search for lower states in our DFT code, 3 runs (256 atoms): 32 to 38 s each on one H100.", "HSE06 single point with a search for lower states in our DFT code (255 atoms): 1,031 s on 32 vCPUs (AMD EPYC 9755).", "HISS single point with a search for lower states in our DFT code, 3 runs (256 atoms): 47 to 161 s each on one H100.", "HISS single point with a search for lower states in our DFT code (255 atoms): 1,279 s on 32 vCPUs (AMD EPYC 9755).", "r²SCAN displacements of hydrogen in our DFT code, 3 runs (256 atoms): 419 to 832 s each on 16 vCPUs (AMD EPYC, Intel Xeon)."]}